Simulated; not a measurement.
{"formula": "SrLaPd2P2", "space_group": "P6_3/mmc", "property": "optical response and colour of a metal", "method": {"name": "r²SCAN", "program": "dft", "known_error": "In our tests on 21 metals, its reflectance near 633 nm missed the measured one by 4 percentage points in the median, but by 19 to 28 in copper, TiN and AuAl₂, and in an earlier test by 38 in VN."}, "notes": ["The spectrum is that of independent particles, without local fields or spin–orbit coupling. The free electrons' damping isn't calculated, but taken as 0.1 eV. The transitions between bands are smeared by 0.1 eV, and their lifetimes, which would smooth peaks and dips, are left out.", "A reflectance is a flat surface's at normal incidence, and the colour is that of its mirror reflection in daylight. They and ε are means over polarisations. The film is free-standing and has that mean ε, and the sunlight is AM1.5G. The sphere is far smaller than the wavelength, and a value for a range is a mean over photon energy.", "r²SCAN misplaces the f levels of La, so the transitions from or to them are unreliable.", "The lowest plasmon is taken as the first energy at which ε₁ rises through zero with an ε₂ under 2, or under 5 if that zero is sharp. The strongest peak of energy loss can lie far higher. Over 8 eV ε₁ often grazes zero, so the plasmon can be many eV wide, and another zero could have counted. Its energy hasn't been tested against measurement."], "structure": {"cell": {"a": 4.203, "c": 16.958}, "sites": [["Sr", "2a", 0, 0, 0], ["La", "2b", 0, 0, 0.25], ["Pd", "4f", "1/3", "2/3", 0.1281], ["P", "4f", "1/3", "2/3", 0.6292]], "relaxed_in": "r²SCAN", "starting_structure": "a calculated one, made by putting other elements into a structure from the Materials Project or the Crystallography Open Database and relaxing it with the learned potential PET-OMat"}, "values": {"unscreened_plasma_energy_of_free_electrons_eV": 3.72, "least_unscreened_plasma_energy_over_polarisations_eV": 0.49, "polarisation_of_plasmon_and_onset": "across c", "lowest_plasmon_eV": 13.7, "interband_onset_eV": null, "reflectance_percent": {"450 nm": 36, "550 nm": 43, "633 nm": 44, "650 nm": 43}, "permittivity_at_633_nm": {"ε1": 7.1, "ε2": 15}, "interband_ε2": {"0.5 eV": 9.4, "0.75 eV": 19, "1 eV": 8.0, "1.25 eV": 7.0, "1.5 eV": 6.5, "2 eV": 15, "3 eV": 7.2, "5 eV": 7.0}, "colour_CIELAB": {"L*": 72, "a*": 0, "b*": 9, "C*": 9}, "sunlight_absorbed_by_an_opaque_piece_percent": 55, "daylight_through_a_10_nm_film_percent": 37, "width_of_hyperbolic_range_eV": 0.37, "absorption_of_a_small_sphere_in_water_um2_per_um3": {"400 to 700 nm": 18, "700 to 1350 nm": 8.5}, "mean_interband_ε2_from_800_to_2500_nm": 11}, "ground_state": {"method": "r²SCAN", "program": "dft", "energy_above_hull_meV_per_atom": 9, "magnetic_order": "none"}, "notes_on_the_results": {"notes": ["The free electrons' plasma energy is 3.72 eV (4.5 across c and 0.5 along c). The plasmon is given for light polarised across c, where the crystal conducts best. That polarisation's ε₁ first rises through zero at 1.39 eV, but with an ε₂ of 6.3 that is too damped to count as a plasmon. The lowest zero that is sharp, or has little loss, is the plasmon at 13.70 eV.", "Up to 8 eV, the mean ε₂ of the transitions between bands has local peaks of 21 at 0.7 eV, 15 at 2.0 eV, 9.9 at 3.4 eV and 5.9 at 7.6 eV. For light polarised across c, the ε₂ of the transitions between bands is already over 1 at 0.3 eV, the lowest energy that is looked at, so no onset is given. A clear window, in which it stays under 1 just above the plasmon, is looked for only where the plasmon lies under 5 eV.", "At 633 nm, by axis, ε is 4.7 + 18i across c and 12 + 9.1i along c. Depending on the polarisation, it reflects 48% across c and 37% along c, a contrast of 11 points.", "Between 0.5 and 5 eV, a small sphere of it in water absorbs with its most prominent peak at 1.27 eV, where its cross-section for each volume is 17 μm² per μm³ and ε is −3.3 + 5.5i for the polarisation that absorbs most. By 5 eV that cross-section has risen further, to 49. The sphere's plasmon needs ε₁ near −3.5 and a small ε₂.", "From 0.86 eV to 1.23 eV the crystal is hyperbolic: ε₁ is negative for one polarisation and positive for another, and in both larger in size than ε₂. The loss matters least at 1.12 eV, where ε is −12 + 7.3i across c and 21 + 1.1i along c. Its lower end is set by the negative ε₁, and just beyond it ε is −24 + 24i across c. Its upper end is set by the negative ε₁, and just beyond it ε is −4.8 + 5.3i across c. The next widest such range is from 0.30 to 0.54 eV.", "The remaining notes are on the crystal's structure and ground state.", "The crystal lies 9 meV per atom above another structure of this formula, one from Alexandria in space group P-3m1."]}, "run_times": {"this_property": ["r²SCAN single point with independent-particle optics (12 atoms, 300 k-points, 196 bands, k·p interpolation between the k-points): 3.2 min on 4 vCPUs (Intel Xeon)."]}}